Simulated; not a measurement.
{"formula": "YAg5Se4", "space_group": "Immm", "property": "electric field gradients and quadrupole couplings", "method": {"name": "r²SCAN", "program": "dft", "known_error": "In our tests on 74 crystals, 83 quadrupole couplings of various elements lay typically 10% from the measured ones, and within 25% four times in five, though small ones can be far off."}, "notes": ["The gradients are for atoms at rest. Vzz is the tensor's principal value of largest size. A site's number counts its element's sites in the structure's order.", "The remaining notes are on the crystal's structure and ground state.", "r²SCAN puts Cu's and Ag's filled d levels too high, so such a compound's gap is typically 0.6 to 1.1 eV too narrow, and can close."], "values": {"sites": {"Ag1": {"Vzz_1e21_V_per_m2": 12.8, "asymmetry": 0.14, "Vzz_axis": "along c"}, "Ag2": {"Vzz_1e21_V_per_m2": -4.18, "asymmetry": 0.31, "Vzz_axis": "at 17° to its shortest bond (to Se)"}, "Y": {"Vzz_1e21_V_per_m2": 1.63, "asymmetry": 0.24}, "Se1": {"Vzz_1e21_V_per_m2": -7.8, "asymmetry": 0.8}, "Se2": {"Vzz_1e21_V_per_m2": 12.9, "asymmetry": 0.39}}}, "structure": {"cell": {"a": 4.197, "b": 7.76, "c": 14.552}, "sites": [["Ag", "2a", 0, 0, 0], ["Ag", "8l", 0, 0.2373, 0.3173], ["Y", "2d", 0.5, 0, 0.5], ["Se", "4h", 0, 0.2609, 0.5], ["Se", "4j", 0.5, 0, 0.3004]], "relaxed_in": "r²SCAN", "starting_structure": "a calculated one from the Alexandria database"}, "ground_state": {"method": "r²SCAN", "program": "dft", "energy_above_hull_meV_per_atom": 66, "magnetic_order": "none"}, "notes_on_the_results": {"notes": ["By Löwdin's projections, Ag1's d orbitals hold 9.93 electrons, and dxy + dx²−y² − (dxz + dyz)/2 − dz² is −0.01, with z along the axis of Vzz; Ag2's d orbitals hold 9.90 electrons, and dxy + dx²−y² − (dxz + dyz)/2 − dz² is +0.02, with z along the axis of Vzz. These counts move charge from anions to cations, so they compare only between sites with like neighbours, and to about 0.03 electron. A positive imbalance makes Vzz more positive, but uneven p orbitals, which aren't counted, often outweigh it."]}, "run_times": {"this_property": ["r²SCAN single point with electric field gradients (10 atoms, 192 k-points): 19 s on 4 vCPUs (AMD EPYC).", "r²SCAN single point (10 atoms, 192 k-points): 27 s on 4 vCPUs (AMD EPYC).", "Together these used 3.1 vCPU-minutes."]}}